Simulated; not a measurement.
{"formula": "Nd3TaO7", "space_group": "Cmcm", "property": "phonon spectrum", "method": {"name": "harmonic phonons by finite displacements in r²SCAN", "program": "Our DFT code for the forces and phonopy 4.13 for the interpolation, with our own scripts for the force constants and sums", "known_error": "In our tests of r²SCAN, 11 of 136 crystals with a measured structure had an imaginary mode, and in 7 crystals whose lowest mode was at 20i to 73i cm⁻¹, VASP's lay within 9 cm⁻¹ of it."}, "notes": ["The force constants are from frozen waves at 6 distinct wavevectors, on a superlattice that is at least 13 Å across.", "The LO–TO splitting is from Born charges and ε∞ found by perturbation theory in our DFT code with r²SCAN.", "The zone's boundary is listed only where a wave doubles the cell.", "The dispersion's lines are in the reciprocal axes of the conventional cell, and run from Γ up to the wave that doubles the primitive cell. A point with * is interpolated, which is least sure for the lowest branches, and can make a real mode imaginary. At ζ = 0 the longitudinal modes have their shift for that direction.", "A negative frequency is an imaginary one.", "Wavevectors q are in the reciprocal axes of the conventional cell.", "Our tests of these vibrations against measurement had no crystal with a partly filled 4f shell in the core.", "The values leave out spin–orbit coupling.", "The remaining notes are on the crystal's structure and ground state.", "Nd is calculated as trivalent, with its 4f electrons held in the core, so their moment and levels are left out. Its PAW file is pslibrary's, regenerated with an added f projector that was set by agreement with VASP.", "The gap in r²SCAN is usually too narrow, but the 4f levels that are left out, above all Pr's and Tb's, can really lie inside a wide gap, and make the real one narrower still.", "The ground state's values with spin–orbit coupling are our DFT code's without it, plus the changes that VASP finds in r²SCAN, since our DFT code can't add it with our PAW files that hold 4f electrons in the core."], "caution": "Some of these results are doubtful; see the notes after them.", "structure": {"cell": {"a": 10.979, "b": 7.499, "c": 7.671}, "sites": [["Nd", "4a", 0, 0, 0], ["Nd", "8g", 0.2262, 0.2969, 0.25], ["Ta", "4b", 0, 0.5, 0], ["O", "4c", 0, 0.4307, 0.25], ["O", "8g", 0.131, 0.0235, 0.25], ["O", "16h", 0.1259, 0.3133, 0.5351]], "relaxed_in": "r²SCAN", "starting_structure": "a calculated one from the Materials Project"}, "values": {"has_imaginary_modes": true, "most_imaginary_frequency_cm-1": -75, "most_imaginary_at": "q = (1, 0, 0)", "highest_frequency_cm-1": 873, "optical_frequencies_at_gamma_cm-1": [-67, -64, 75, 78, 89, 92, 93, 94, 114, 116, 120, 123, 130, 130, 131, 152, 154, 172, 177, 177, 188, 190, 216, 219, 223, 237, 251, 252, 272, 279, 286, 290, 322, 327, 329, 335, 336, 336, 340, 346, 383, 385, 391, 398, 423, 428, 436, 457, 462, 470, 474, 478, 482, 496, 533, 551, 559, 581, 624, 627, 649, 736, 873], "frequencies_at_zone_boundary_cm-1": {"q = (1, 0, 0)": [-75, -67, 37, 79, 80, 83, 86, 92, 93, 95, 98, 98, 104, 106, 112, 124, 134, 138, 139, 159, 161, 172, 185, 186, 216, 230, 234, 236, 246, 247, 259, 266, 268, 288, 305, 312, 316, 333, 340, 347, 350, 372, 373, 387, 390, 392, 395, 411, 429, 436, 443, 473, 476, 509, 527, 537, 540, 541, 553, 574, 603, 627, 641, 659, 741, 870], "q = (1, 0, 1/2)": [-69, -69, 69, 69, 86, 86, 89, 89, 96, 96, 100, 100, 116, 116, 116, 116, 134, 134, 153, 153, 182, 182, 183, 183, 207, 207, 219, 219, 249, 249, 262, 262, 283, 283, 306, 306, 329, 329, 333, 333, 375, 375, 383, 383, 399, 399, 407, 407, 418, 418, 456, 456, 495, 495, 523, 523, 547, 547, 605, 605, 611, 611, 617, 617, 822, 822], "q = (0, 0, 1/2)": [-60, -60, 63, 63, 74, 74, 89, 89, 105, 105, 108, 108, 116, 116, 130, 130, 140, 140, 156, 156, 157, 157, 175, 175, 190, 190, 236, 236, 248, 248, 286, 286, 299, 299, 301, 301, 311, 311, 352, 352, 363, 363, 380, 380, 392, 392, 404, 404, 449, 449, 451, 451, 476, 476, 510, 510, 522, 522, 546, 546, 624, 624, 654, 654, 829, 829], "q = (1/2, 1/2, 0)": [-41, 14, 34, 46, 60, 60, 79, 94, 94, 98, 102, 110, 114, 116, 120, 133, 134, 138, 150, 154, 162, 176, 178, 203, 211, 216, 226, 235, 242, 257, 259, 272, 280, 292, 293, 322, 323, 325, 338, 348, 355, 366, 368, 380, 393, 394, 395, 406, 420, 441, 457, 458, 480, 489, 495, 532, 533, 546, 560, 564, 614, 625, 641, 670, 737, 870], "q = (1/2, 1/2, 1/2)": [-30, -30, 40, 40, 81, 81, 92, 92, 95, 95, 103, 103, 119, 119, 137, 137, 146, 146, 161, 161, 173, 173, 178, 178, 198, 198, 237, 237, 250, 250, 264, 264, 279, 279, 301, 301, 331, 331, 354, 354, 365, 365, 382, 382, 386, 386, 400, 400, 424, 424, 469, 469, 476, 476, 516, 516, 529, 529, 591, 591, 620, 620, 636, 636, 822, 822]}, "dispersion_cm-1": {"(ζ, 0, 0)": {"ζ = 0": [-67, -64, 0, 0, 0, 75, 78, 89, 92, 93, 94, 114, 116, 120, 123, 130, 130, 131, 152, 172, 174, 177, 188, 190, 191, 216, 219, 223, 237, 251, 252, 273, 279, 290, 314, 327, 329, 335, 336, 336, 337, 346, 383, 385, 391, 398, 423, 428, 436, 436, 457, 462, 470, 478, 482, 496, 530, 533, 551, 581, 624, 627, 649, 668, 736, 873], "ζ = 1/2*": [-71, -67, 46, 52, 70, 81, 86, 90, 90, 96, 98, 101, 108, 114, 118, 125, 129, 130, 147, 157, 166, 177, 178, 186, 208, 228, 233, 235, 242, 243, 250, 274, 283, 288, 316, 316, 325, 329, 330, 338, 343, 361, 379, 384, 384, 400, 412, 422, 428, 438, 448, 466, 472, 496, 506, 507, 537, 543, 562, 568, 618, 625, 646, 664, 738, 871], "ζ = 1": [-75, -67, 37, 79, 80, 83, 86, 92, 93, 95, 98, 98, 104, 106, 112, 124, 134, 138, 139, 159, 161, 172, 185, 186, 216, 230, 234, 236, 246, 247, 259, 266, 268, 288, 305, 312, 316, 333, 340, 347, 350, 372, 373, 387, 390, 392, 395, 411, 429, 436, 443, 473, 476, 509, 527, 537, 540, 541, 553, 574, 603, 627, 641, 659, 741, 870]}, "(0, ζ, 0)": {"ζ = 0": [-67, 0, 0, 0, 55, 75, 78, 89, 92, 94, 114, 116, 119, 120, 123, 130, 131, 152, 154, 165, 172, 177, 177, 188, 190, 219, 220, 223, 237, 251, 265, 272, 279, 286, 290, 322, 327, 329, 335, 336, 340, 346, 383, 385, 391, 398, 406, 428, 428, 457, 462, 469, 474, 478, 482, 496, 511, 533, 559, 581, 624, 627, 649, 665, 736, 873], "ζ = 1/2*": [-42, -24, 31, 50, 58, 61, 86, 88, 93, 93, 102, 108, 113, 116, 120, 126, 146, 151, 154, 159, 161, 168, 185, 191, 209, 220, 227, 229, 249, 250, 254, 271, 280, 290, 302, 309, 321, 340, 342, 355, 359, 359, 368, 369, 388, 392, 408, 413, 415, 442, 455, 459, 480, 487, 494, 530, 532, 546, 560, 572, 611, 627, 649, 656, 738, 871], "ζ = 1": [-75, -67, 37, 79, 80, 83, 86, 92, 93, 95, 98, 98, 104, 106, 112, 124, 134, 138, 139, 159, 161, 172, 185, 186, 216, 230, 234, 236, 246, 247, 259, 266, 268, 288, 305, 312, 316, 333, 340, 347, 350, 372, 373, 387, 390, 392, 395, 411, 429, 436, 443, 473, 476, 509, 527, 537, 540, 541, 553, 574, 603, 627, 641, 659, 741, 870]}, "(0, 0, ζ)": {"ζ = 0": [-64, -63, 0, 0, 0, 75, 78, 92, 93, 93, 94, 115, 116, 120, 123, 130, 130, 131, 152, 154, 172, 177, 177, 188, 190, 216, 219, 237, 251, 252, 269, 272, 286, 290, 310, 322, 329, 335, 336, 336, 340, 346, 383, 385, 391, 398, 423, 428, 436, 448, 457, 462, 470, 474, 482, 496, 533, 535, 551, 559, 581, 627, 649, 717, 736, 873], "ζ = 1/4*": [-62, -61, 34, 40, 62, 81, 83, 86, 93, 98, 110, 112, 114, 123, 127, 127, 127, 141, 152, 157, 161, 161, 181, 184, 192, 205, 218, 248, 251, 255, 261, 281, 287, 294, 313, 318, 321, 325, 326, 348, 353, 356, 384, 386, 391, 392, 410, 420, 440, 448, 452, 459, 475, 479, 488, 505, 526, 540, 543, 550, 599, 634, 642, 685, 779, 862], "ζ = 1/2": [-60, -60, 63, 63, 74, 74, 89, 89, 105, 105, 108, 108, 116, 116, 130, 130, 140, 140, 156, 156, 157, 157, 175, 175, 190, 190, 236, 236, 248, 248, 286, 286, 299, 299, 301, 301, 311, 311, 352, 352, 363, 363, 380, 380, 392, 392, 404, 404, 449, 449, 451, 451, 476, 476, 510, 510, 522, 522, 546, 546, 624, 624, 654, 654, 829, 829]}}, "density_of_states": {"bin_width_cm-1": 50, "percent_of_modes": [3, 9, 13, 9, 7, 8, 9, 9, 6, 6, 6, 3, 5, 1, 1, 1, 1, 1], "percent_imaginary": 2.5}, "mean_frequency_cm-1": null, "zero_point_energy_meV_per_atom": null, "vibrational_entropy_J_per_K_mol_atoms": null, "isochoric_heat_capacity_J_per_K_mol_atoms": null}, "ground_state": {"method": "r²SCAN", "program": "our DFT code", "energy_above_hull_meV_per_atom": 7, "magnetic_order_without_4f_moments": "none"}, "notes_on_the_results": {"notes": ["There are imaginary modes at 6 of the 6 wavevectors that were calculated. The lowest calculated mode is 75i cm⁻¹ at the zone-boundary point q = (1, 0, 0). It has 81% of its kinetic energy on Nd and 19% on O, and moves the atoms mostly along b. Nd moves furthest. So the crystal would distort at 0 K, unless zero-point motion prevents it. Heat can make such a structure stable, which harmonic phonons can't show.", "The optical frequencies at Γ are without the shift of the longitudinal modes, which takes none above the highest.", "The sums over the modes don't count as values, since they need every mode to be real. With every imaginary mode, which is 2.5% of all, taken as a real one of the same size, the sums over the zone give a mean frequency of 308 cm⁻¹, a zero-point energy of 57.2 meV per atom, and at 298 K an entropy of 24.2 and a heat capacity of 20.2 J/(K·mol of atoms). The lowest gap in the spectrum runs from 717 to 736 cm⁻¹.", "The remaining notes are on the crystal's structure and ground state.", "The crystal lies 7 meV per atom above another structure of this formula, in space group Pnma."]}, "run_times": {"this_property": ["Our DFT code, r²SCAN single point (22 atoms, 4×4×4 k-mesh): 22 s on 4 vCPUs (AMD EPYC).", "Our DFT code, r²SCAN single point, 90 runs: from 14 s (22 atoms, 4×4×4 k-mesh) to 60 s (44 atoms, 32 k-points) on 16 vCPUs, summing to 46 min.", "Our DFT code, r²SCAN DFPT permittivity and Born charges with their ground state (22 atoms, 36 k-points, 144-point k-mesh for the field's response in a reduced basis): 2.6 min on 16 vCPUs (AMD EPYC).", "phonopy, phonon spectrum and thermal properties from given force constants (22 atoms): 4 s on 4 vCPUs (AMD EPYC).", "phonopy, phonon density of states from given force constants (22 atoms): 3 s on 4 vCPUs (AMD EPYC).", "phonopy, phonon dispersion from given force constants (22 atoms): 3 s on 4 vCPUs (AMD EPYC).", "Together these used 13 vCPU-hours."]}}